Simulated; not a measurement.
{"formula": "Ca(VO)2(PO4)2", "space_group": "Fdd2", "property": "surface energy and band edges", "of": {"face": "(1 3 1)", "terminations": ["half a plane of O, with O at 0.16 Å, half a plane of O at 0.91 Å, O at 1.18 Å, VOP2 at 1.32 Å, O at 1.45 Å, O at 1.55 Å, half a plane of O at 1.83 Å and OP at 2.36 Å beneath it as cut", "half a plane of O, with half a plane of O at 0.93 Å, OP at 1.42 Å, half a plane of O at 1.78 Å and CaO at 1.92 Å beneath it as cut"]}, "method": {"name": "r²SCAN+U (U = 1 eV on V) on a slab", "program": "dft"}, "notes": ["The cut isn't flat, but goes round some atoms.", "The cut breaks 9.6 Ca–O (2.37 to 2.67 Å) and 8.4 V–O (1.63 to 2.05 Å) bonds per nm², for the two new faces together.", "The slab's two sides differ, so its energy and stress are their means, and any pair of numbers is in the order of the terminations.", "With a U, the d or f electrons at a face may have several states, and no other was sought.", "The slab is bare and stoichiometric. A learned potential (PET-OMat) chose its cut.", "The remaining notes are on the crystal's structure and ground state.", "r²SCAN+U can choose the wrong magnetic order, or give one to a crystal that really has none.", "A U can give moments to a compound with one d electron that really has none, as it does the metal SrVO₃, and VO₂, whose ions really pair."], "caution": "Some of these results are doubtful; see the notes after them.", "values": {"mean_surface_energy_J_per_m2": null, "ionisation_energy_eV": null, "electron_affinity_eV": null}, "structure": {"cell": {"a": 11.671, "b": 15.824, "c": 7.207}, "sites": [["Ca", "8a", 0, 0, 0], ["V", "16b", 0.1112, 0.1186, 0.6063], ["P", "16b", 0.0004, 0.2077, 0.9951], ["O", "16b", 0.0006, 0.0831, 0.493], ["O", "16b", 0.0116, 0.1481, 0.8286], ["O", "16b", 0.0137, 0.3493, 0.6661], ["O", "16b", 0.1049, 0.2338, 0.4774], ["O", "16b", 0.108, 0.264, 0.012]], "relaxed_in": "r²SCAN+U (U = 1 eV on V)", "starting_structure": "a measured one from the Crystallography Open Database", "slab": {"atoms": 150, "thickness_A": 20.0, "surface_cell": {"a": 6.86, "b": 12.19, "gamma": 84.5}}}, "ground_state": {"method": "r²SCAN+U", "program": "dft", "energy_above_hull_meV_per_atom": 0, "magnetic_order": "ferromagnetic", "kind_of_order_is_decided_in_this_method": false}, "notes_on_the_results": {"notes": ["As cut, the slab has an electric field inside, from a polar cut or from charge that passes between its sides, and it wasn't relaxed. Another termination of this face needn't have one. Such a field tilts a slab's levels, and makes its energy depend on its thickness. So its figures are unreliable, and none is given as a value.", "The remaining notes are on the crystal's structure and ground state.", "The magnetic order is undecided, since the lowest states are too close to rank with confidence.", "The gap depends on the order: in r²SCAN+U and on the same k-points, another state, with opposed spins and no net moment, has a gap that is 0.09 eV wider."], "on_the_method": {"known_error": "None applies, since it gives no value."}}, "run_times": {"this_property": ["The learned potential PET-OMat, first guess at the structure, which DFT may not use (30 atoms): 11 s on 4 vCPUs (Intel Xeon).", "The learned potential PET-OMat, screening and relaxations of candidate slabs, 6 runs: from 1.9 min (at most 96 atoms, 1 face) to 5.6 min (at most 200 atoms, 6 faces) on 16 vCPUs, summing to 21 min.", "r²SCAN+U relaxation in a fixed cell, 6 runs (spin-polarised): from 55 s (30 atoms, 42 k-points, 6 steps) to 12 min (90 atoms, 18 k-points, cell with vacuum, 8 steps) on 16 vCPUs (AMD EPYC), summing to 38 min.", "r²SCAN+U relaxation in a fixed cell (150 atoms, 18 k-points, spin-polarised, cell with vacuum, 14 steps): 26 min on 32 vCPUs (AMD EPYC).", "r²SCAN+U single point, 16 runs (spin-polarised): from 20 s (30 atoms, 54 k-points) to 19 min (150 atoms, 9 k-points, cell with vacuum) on 16 vCPUs (AMD EPYC), summing to 80 min.", "r²SCAN+U single point, 6 runs (spin-polarised, cell with vacuum): from 11 min (90 atoms, 56 k-points) to 2.0 h (150 atoms, 48 k-points) on 32 vCPUs, summing to 3.4 h.", "r²SCAN+U single point (30 atoms, 36 k-points, spin-polarised): 47 s on 4 vCPUs (AMD EPYC).", "HSE06 single point with band energies (30 atoms, 3×3×3 k-mesh, bands at 4 k-points, spin-polarised): 2.1 min on 16 vCPUs (AMD EPYC).", "r²SCAN+U single point with band energies (30 atoms, 3×3×3 k-mesh, bands at 1 k-point, spin-polarised): 35 s on 4 vCPUs (AMD EPYC).", "HSE06 single point (90 atoms, 6 k-points, spin-polarised, cell with vacuum): 6.2 h on 32 vCPUs (AMD EPYC).", "Together these used 360 vCPU-hours.", "These runs were for 6 cuts of its faces together."]}}